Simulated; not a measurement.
{"series": "Permittivity and gap: anatase TiO₂ with 6 M for Ti in 8 formula units, with its cations in a quasi-random order, stress-free", "what_changes": "M", "about": "These values are gathered from the members' own records, and the series may have further members that aren't given here. A pair of members is compared in the methods that have both. The methods disagree on it if two put it in opposite orders, each by more than any stated margin, and it's otherwise too close to tell if one is within that margin. Signs are counted likewise. A percentage is null where the mean size is within the margin. Agreement between methods doesn't show that they're right.", "quantities": [{"quantity": "1000 over the mean static permittivity", "methods_and_checks": ["DFT in VASP at 0 K, in small ordered cells, from structures that the learned potential PET-MAD proposed. Each functional has its own relaxations. A ferroelectric cell's permittivity is that of one frozen domain. So a dopant or strain that makes it more polar can lower it here, and yet raise it at room temperature, by bringing the Curie point nearer. No such permittivity has a check against measurements. Of the checks against measurements that bear on such cells, r²SCAN+rVV10 passed 1 and missed 3, as the members' records say. It missed the check of changes with doping and alloying. A doped cell is one arrangement in one shape of cell, either of which can decide the sign of a change."], "members": [{"member": "Ge", "r²SCAN+rVV10": 70.6, "PBEsol": 65.9, "LDA": 71.2}, {"member": "Hf", "r²SCAN+rVV10": 53.4, "PBEsol": 50.6, "LDA": 54.8}, {"member": "Sn", "r²SCAN+rVV10": 75.9, "PBEsol": 72.2, "LDA": 77.3}, {"member": "Zr", "r²SCAN+rVV10": 44.9, "PBEsol": 42.9, "LDA": 48.7}], "agreement": {"margin": 0.7, "all methods": {"on_each_member's_sign": {"agree": 4, "disagree": 0}, "on_each_pair's_order": {"agree": 6, "disagree": 0}}, "PBEsol against r²SCAN+rVV10": {"on_each_member's_sign": {"agree": 4, "disagree": 0}, "on_each_pair's_order": {"agree": 6, "disagree": 0}, "mean_difference": -3.3, "mean_absolute_difference_as_percent_of_the_mean_size": 5.4, "mean_absolute_difference_in_changes_between_members_as_percent_of_their_mean_size": 8.2}, "LDA against r²SCAN+rVV10": {"on_each_member's_sign": {"agree": 4, "disagree": 0}, "on_each_pair's_order": {"agree": 6, "disagree": 0}, "mean_difference": 1.8, "mean_absolute_difference_as_percent_of_the_mean_size": 2.9, "mean_absolute_difference_in_changes_between_members_as_percent_of_their_mean_size": 8.7}}}, {"quantity": "the permittivity between fields of ±1 MV/cm along the most polarisable axis", "methods_and_checks": ["DFT in VASP at 0 K, in small ordered cells, from structures that the learned potential PET-MAD proposed. Each functional has its own relaxations. Of the checks against measurements that bear on such cells, r²SCAN+rVV10 passed none and missed 1, as the members' records say. A doped cell is one arrangement in one shape of cell, either of which can decide the sign of a change."], "members": [{"member": "Ge", "r²SCAN+rVV10": 16.4, "PBEsol": 17.8, "LDA": 16.2}, {"member": "Hf", "r²SCAN+rVV10": 21.3, "PBEsol": 22.7, "LDA": 20.7}, {"member": "Sn", "r²SCAN+rVV10": 14.6, "PBEsol": 15.5, "LDA": 14.2}, {"member": "Zr", "r²SCAN+rVV10": 26.4, "PBEsol": 27.8, "LDA": 23.8}], "agreement": {"margin": 0.7, "all methods": {"on_each_member's_sign": {"agree": 4, "disagree": 0}, "on_each_pair's_order": {"agree": 6, "disagree": 0}}, "PBEsol against r²SCAN+rVV10": {"on_each_member's_sign": {"agree": 4, "disagree": 0}, "on_each_pair's_order": {"agree": 6, "disagree": 0}, "mean_difference": 1.28, "mean_absolute_difference_as_percent_of_the_mean_size": 6.5, "mean_absolute_difference_in_changes_between_members_as_percent_of_their_mean_size": 3.7}, "LDA against r²SCAN+rVV10": {"on_each_member's_sign": {"agree": 4, "disagree": 0}, "on_each_pair's_order": {"agree": 6, "disagree": 0}, "mean_difference": -0.95, "mean_absolute_difference_as_percent_of_the_mean_size": 4.8, "mean_absolute_difference_in_changes_between_members_as_percent_of_their_mean_size": 18.4}}}, {"quantity": "the gap, in eV", "methods_and_checks": ["DFT in VASP at 0 K, in small ordered cells, from structures that the learned potential PET-MAD proposed. Each functional has its own relaxations, but for the hybrids and any G₀W₀, which are on the r²SCAN+rVV10 structures. Of the checks against measurements that bear on such cells, HSE06 passed 1 and missed none, as the members' records say. A doped cell is one arrangement in one shape of cell, either of which can decide the sign of a change."], "members": [{"member": "Ge", "r²SCAN+rVV10": 3.27, "PBEsol": 2.84, "LDA": 2.85, "HSE06": 4.61, "dielectric-dependent hybrid": 5.03}, {"member": "Hf", "r²SCAN+rVV10": 3.32, "PBEsol": 2.9, "LDA": 2.9, "HSE06": 4.53, "dielectric-dependent hybrid": 4.92}, {"member": "Sn", "r²SCAN+rVV10": 3.09, "PBEsol": 2.35, "LDA": 2.54, "HSE06": 4.19, "dielectric-dependent hybrid": 4.62}, {"member": "Zr", "r²SCAN+rVV10": 3.27, "PBEsol": 2.84, "LDA": 2.88, "HSE06": 4.45, "dielectric-dependent hybrid": 4.74}], "agreement": {"margin": 0.02, "all methods": {"on_each_member's_sign": {"agree": 4, "disagree": 0}, "on_each_pair's_order": {"agree": 3, "disagree": 2, "too_close_to_tell": 1}}, "PBEsol against r²SCAN+rVV10": {"on_each_member's_sign": {"agree": 4, "disagree": 0}, "on_each_pair's_order": {"agree": 5, "disagree": 0, "too_close_to_tell": 1}, "mean_difference": -0.505, "mean_absolute_difference_as_percent_of_the_mean_size": 15.6, "mean_absolute_difference_in_changes_between_members_as_percent_of_their_mean_size": 139.1}, "LDA against r²SCAN+rVV10": {"on_each_member's_sign": {"agree": 4, "disagree": 0}, "on_each_pair's_order": {"agree": 4, "disagree": 0, "too_close_to_tell": 2}, "mean_difference": -0.445, "mean_absolute_difference_as_percent_of_the_mean_size": 13.7, "mean_absolute_difference_in_changes_between_members_as_percent_of_their_mean_size": 69.6}, "HSE06 against r²SCAN+rVV10": {"on_each_member's_sign": {"agree": 4, "disagree": 0}, "on_each_pair's_order": {"agree": 4, "disagree": 1, "too_close_to_tell": 1}, "mean_difference": 1.21, "mean_absolute_difference_as_percent_of_the_mean_size": 37.3, "mean_absolute_difference_in_changes_between_members_as_percent_of_their_mean_size": 108.7}, "dielectric-dependent hybrid against r²SCAN+rVV10": {"on_each_member's_sign": {"agree": 4, "disagree": 0}, "on_each_pair's_order": {"agree": 4, "disagree": 1, "too_close_to_tell": 1}, "mean_difference": 1.59, "mean_absolute_difference_as_percent_of_the_mean_size": 49.1, "mean_absolute_difference_in_changes_between_members_as_percent_of_their_mean_size": 136.2}}}]}